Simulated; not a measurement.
{"formula": "TaNbV2O6", "space_group": "R3", "property": "a calculation that gave no result", "of": {"calculation": "a fit to the energies of spin orders", "settings": {"transition": "Néel"}}, "method": {"name": "a fit to the energies of spin orders, for the crystal as relaxed in r²SCAN+U (U = 1 eV on V)", "program": "The DFT code for the ground state"}, "notes": ["Those differ slightly, which adds to the error of any difference between the runs, and can by itself fail a check.", "The remaining notes are on the crystal's structure and ground state.", "r²SCAN+U can choose the wrong magnetic order, or give one to a crystal that really has none."], "caution": "The crystal's structure or ground state is in some doubt; see the notes after the results.", "structure": {"cell": {"a": 5.176, "c": 14.615}, "sites": [["Ta", "3a", 0, 0, 0], ["Nb", "3a", 0, 0, 0.4988], ["V", "3a", 0, 0, 0.3107], ["V", "3a", 0, 0, 0.8094], ["O", "9b", 0.0199, 0.3349, 0.069], ["O", "9b", 0.0344, 0.6759, 0.5749]], "relaxed_in": "r²SCAN+U (U = 1 eV on V)", "starting_structure": "a calculated one from the Alexandria database"}, "ground_state": {"method": "r²SCAN+U", "program": "dft", "energy_above_hull_meV_per_atom": 92, "magnetic_order": "antiferromagnetic"}, "notes_on_the_results": {"notes": ["The calculation in r²SCAN+U (U = 1 eV on V) gave no ordering temperature. The couplings were to be fitted to the energies of collinear orders. 13 runs were made, in cells of up to 20 atoms, of which 8 are left out, for moments that changed their sizes or directions. The k-meshes have 90 to 196 points. The order's distortion, which is averaged out of the structure, is left out of these runs too. It lowers the calculated order, so the model can understate that order's stability and its ordering temperature. That leaves too few to fix the couplings, so there are no values. Spins that turn over or change size with their order don't follow a Heisenberg model.", "The remaining notes are on the crystal's structure and ground state.", "In its magnetic order, a distortion strains the crystal by up to 1.5% and shifts atoms by up to 0.05 Å, which is averaged out in the structure that is given.", "The crystal has moments on Nb, which has no U, and in our tests on such compounds the gap in r²SCAN+U was typically a third of HSE06's."]}, "run_times": {"this_calculation": ["r²SCAN+U single point, 4 runs (20 atoms, spin-polarised): from 30 s (90 k-points) to 56 s (98 k-points) on 16 vCPUs (AMD EPYC), summing to 2.7 min.", "r²SCAN+U single point, 2 runs (10 atoms, 196 k-points, spin-polarised): 61 to 89 s each on 4 vCPUs (AMD EPYC).", "r²SCAN+U single point, 2 runs (10 atoms, 196 k-points, spin-polarised): 1.9 to 9.0 min each on 4 vCPUs (AMD EPYC).", "r²SCAN+U single point, 5 runs (20 atoms, spin-polarised): from 31 s to 82 s (both of those: 90 k-points) on 16 vCPUs (AMD EPYC), summing to 5.0 min.", "Together these used 2.9 vCPU-hours."]}}